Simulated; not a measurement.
{"formula": "NbVO4", "space_group": "I4_1md", "property": "dielectric response", "method": {"name": "PBEsol+U (U = 2.4 eV on V) perturbation theory, at 0 K, in its magnetic order", "program": "dft", "known_error": "In our tests of PBEsol on magnetic insulators, nearly all with a U, the electronic permittivity was typically 17% above the measured one (17 crystals, whose mean errors ran from 5 to 40%), and the static one typically 15% off, mostly too high, and at worst by about 43% (19, many measured at room temperature)."}, "notes": ["The indices and the reflectance, at normal incidence, hold well below the gap and above the vibrations, and the polarisability is by Clausius and Mossotti's relation. A single permittivity is a mean over directions, and the single index and the reflectance follow from the mean electronic permittivity. The principal indices are listed lowest first, and the birefringence is their spread.", "Tensors have x along a and y in the plane of a and b, and a Born tensor is that of the atom at its site's listed position, with a row for each direction of the field. An element's sites are numbered in the structure's order.", "The listed frequencies are harmonic, at Γ and transverse, with each degenerate set given once. Stability away from Γ wasn't calculated.", "The static permittivity is for a cell that keeps its shape, so it leaves out any part from a piezoelectric strain.", "The remaining notes are on the crystal's structure and ground state.", "In our tests on oxides, the gap in r²SCAN with a U missed measured ones by 0.5 eV on average, and was about as often too wide as too narrow.", "r²SCAN+U can choose the wrong magnetic order, or give one to a crystal that really has none."], "caution": "Some of these results are doubtful; see the notes after them.", "values": {"static_permittivity": 127, "electronic_permittivity": 7.93, "ionic_permittivity": 119, "refractive_index": 2.82, "principal_refractive_indices": [2.755, 2.845, 2.845], "birefringence": 0.089, "reflectance_below_the_gap": 0.226, "electronic_polarisability_Å3_per_formula_unit": 11.0, "static_permittivity_tensor": [[177, 0, 0], [0, 177, 0], [0, 0, 27.4]], "electronic_permittivity_tensor": [[8.09, 0, 0], [0, 8.09, 0], [0, 0, 7.59]], "born_charges_e": [{"site": "Nb", "mean": 7.98, "tensor": [[7.55, 0, 0], [0, 8.64, 0], [0, 0, 7.76]]}, {"site": "V", "mean": 3.6, "tensor": [[2.25, 0, 0], [0, 5.16, 0], [0, 0, 3.4]]}, {"site": "O1", "mean": -2.55, "tensor": [[-1.2, 0, 0], [0, -3.96, 1.4], [0, 0.25, -2.48]]}, {"site": "O2", "mean": -3.25, "tensor": [[-1.3, 0, 0], [0, -5.34, -0.59], [0, -0.1, -3.1]]}], "infrared_active_frequencies_cm-1": [81, 167, 223, 276, 309, 333, 356, 357, 431, 455, 462, 581, 588, 726], "permittivity_that_each_adds": [95.5, 11.7, 0.04, 0.98, 5.87, 0.68, 0.23, 0.14, 0.36, 2.23, 0.5, 0.08, 1.05, 0.04], "other_optical_frequencies_cm-1": [135, 172, 265, 277, 321, 400, 425, 509, 619, 803], "highest_polar_longitudinal_frequency_cm-1": 749}, "structure": {"cell": {"a": 6.623, "c": 6.069}, "sites": [["Nb", "4a", 0, 0, 0], ["V", "4a", 0, 0, 0.4876], ["O", "8b", 0, 0.2984, 0.4789], ["O", "8b", 0, 0.3019, 0.99]], "relaxed_in": "r²SCAN+U (U = 1 eV on V)", "starting_structure": "a guess, made by putting other elements into another crystal's structure, and relaxing or resizing it with learned potentials"}, "ground_state": {"method": "r²SCAN+U", "program": "dft", "energy_above_hull_meV_per_atom": 5, "magnetic_order": "ferromagnetic"}, "notes_on_the_results": {"notes": ["Perturbation theory here doesn't take r²SCAN+U with spin, so the crystal was relaxed again in PBEsol+U, with a U of 2.4 eV on V. These results are for that crystal, and the structure that is given is the one from which it began. The new cell is 0.9% smaller, and its gap on the k-mesh is 1.01 eV.", "Of the 119 that the ions add to the mean permittivity, 95.5 comes from the vibration at 81 cm⁻¹ (kinetic energy 46% Nb, 34% O and 20% V) and 11.7 from that at 167 cm⁻¹ (69% O and 26% Nb). The polar vibrations' mean frequency, weighted by what each adds and taken over inverse squares, is 89 cm⁻¹.", "The lowest optical vibration's kinetic energy is 46% Nb, 34% O and 20% V, and the highest one's 100% O.", "With so narrow a gap the electronic permittivity can be far off.", "A separate calculation in HSE06, on the structure that is given, gave a mean electronic permittivity of 5.62. HSE06 was usually the nearer to measurement in our tests on magnets, so this record's electronic permittivity and indices may be too high by more than its known error says. But with so narrow a gap HSE06's can be far off too.", "The remaining notes are on the crystal's structure and ground state.", "The crystal lies 5 meV per atom above another structure of this formula, one from OQMD in space group C2/m."]}, "run_times": {"this_property": ["PBEsol+U single point, 5 runs (12 atoms, spin-polarised): from 6 s (45 k-points, light settings) to 43 s (7×7×7 k-mesh) on 4 vCPUs (Intel Xeon), summing to 94 s.", "PBEsol+U search for the lowest filling of the orbitals, 2 runs (12 atoms, 3×3×3 k-mesh, spin-polarised, light settings): 7 to 53 s each on 4 vCPUs (Intel Xeon).", "PBEsol+U relaxation (12 atoms, 4×4×4 k-mesh, spin-polarised, 7 steps): 68 s on 4 vCPUs (Intel Xeon).", "PBEsol+U single point with band energies, 3 runs (12 atoms, 7×7×7 k-mesh, spin-polarised): from 64 s (bands at 57 k-points) to 73 s (bands at 68 k-points) on 4 vCPUs (Intel Xeon), summing to 3.5 min.", "PBEsol+U DFPT Γ-point phonons, permittivity and Born charges with their ground state (12 atoms, 192 k-points, 384-point k-mesh for the field's response in a reduced basis, spin-polarised): 7.0 min on 16 vCPUs (Intel Xeon).", "Together these used 2.4 vCPU-hours."]}}